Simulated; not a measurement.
{"formula": "YSF", "space_group": "R-3m", "property": "spin–orbit splittings at the band edges", "method": {"name": "r²SCAN with spin–orbit coupling", "program": "dft", "known_error": "In our tests on 11 semiconductors with no atom heavier than tellurium, r²SCAN's split-off energies were typically 5% under the measured ones (in Carrier and Wei, arXiv:cond-mat/0403409), while its gaps are usually too narrow, and its spin splittings have had only one test against measurement (Sakano et al., arXiv:1205.3005)."}, "notes": ["The bands, and so the gap, were made self-consistent with spin–orbit coupling, with no atom moved.", "The crystal has an inversion, which with time reversal keeps every level twofold, so no band's spins are split.", "Coordinates of k are in the reciprocal axes of the conventional cell.", "The remaining notes are on the crystal's structure and ground state.", "The gap in r²SCAN is typically 20 to 30% too narrow, by our tests."], "caution": "The crystal's structure or ground state is in some doubt; see the notes after the results.", "structure": {"cell": {"a": 3.998, "c": 25.362}, "sites": [["Y", "3a", 0, 0, 0], ["Y", "3b", 0, 0, 0.5], ["S", "6c", 0, 0, 0.1088], ["F", "6c", 0, 0, 0.3198]], "relaxed_in": "r²SCAN", "starting_structure": "a calculated one from the Open Quantum Materials Database"}, "values": {"r²SCAN_gap_without_the_coupling_eV": 2.79, "r²SCAN_gap_with_the_coupling_eV": 2.75, "valence_top_at": "Γ", "conduction_bottom_at": "zone-boundary point k = (0, 0.5, 1)", "valence_spin_splitting_meV": 0, "valence_spin_splitting_coefficient_α_eV_Å": 0, "conduction_spin_splitting_meV": 0, "conduction_spin_splitting_coefficient_α_eV_Å": 0}, "ground_state": {"method": "r²SCAN", "program": "dft", "energy_above_hull_meV_per_atom": 32, "magnetic_order": "none"}, "notes_on_the_results": {"notes": ["Without the coupling, neither edge is a threefold level that lies clear of the other bands, so no split-off energy is given.", "The remaining notes are on the crystal's structure and ground state.", "The crystal lies 32 meV per atom above another structure of this formula, one from the Materials Project in space group P4/nmm."]}, "run_times": {"this_property": ["r²SCAN+SOC single point with band energies (6 atoms, 100 k-points, with a search for the band edges over many further k-points): 8 s on 16 vCPUs (AMD EPYC)."]}}